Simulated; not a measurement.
{"material": "amorphous La₅₃Hf₄₇ oxide", "family": "amorphous high-κ oxides", "design": {"base": "Hf", "second": "La", "second_percent": 53, "third": null, "third_percent": 0, "fourth": null, "fourth_percent": 0, "nitrogen": 0}, "nominal_atomic_percent": {"Hf": 17.18, "La": 19.38, "O": 63.44}, "method": "One cell of this glass, which learned potentials quenched from the melt and DFT then relaxed. One cell's values scatter about the glass's. Springs kept the hot anions from pairing. So fast a quench leaves more disorder than a real glass has, and the composition may really crystallise or unmix. VASP then calculated the cells in r²SCAN+rVV10 at one k-point, without spin. A cell counts as relaxed if no force is over 0.15 eV/Å. A learned potential proposes how the ions follow a strain or a field, and directions in which it slides are pinned. That can leave one cell's modulus a fifth too high. The moduli are Voigt's averages, an upper bound. Neighbours are counted within 1.32 times the cation's usual distance to its three nearest anions, and their means are over the cations. The mean bond length averages each kind of bond's median. The formation energy is from the elements' crystals and molecules, whose runs had their own cutoff and k-meshes, with no correction. The electrons' responses are plain r²SCAN's. The spectrum is of independent electrons on a finer mesh, with the empty bands raised by HSE06's shift. Tauc's line is fitted where α is 30,000 to 200,000 per cm, and no gap is given where it ends well below the cells' lowest transitions. The index is at 633 nm, from ε∞ in a finite field, with that spectrum's dispersion.", "check_against_measurements": {"summary": "Against measurements on dense films and bulk glasses of oxides and oxynitrides, this method's mean error, and its root-mean-square error in a change, were: density 1% low and 5% (45 cases); Young's modulus 18% low and 21% (29 cases); index 1% high and 3% (34 cases); dielectric constant κ 3% low and 37% (76 cases); Tauc gap 13% low and 23% (31 cases, and 1 with no value). Over amorphous materials of all sorts, they were 1% high and 2% for 50 bond lengths, and 1% high and 13% for 53 coordination numbers. No formation energy or thermal conductivity was compared.", "properties": {"density": {"bar": "met", "least_change_taken_as_resolved": "12%"}, "Young's modulus": {"bar": "missed, with an error in a change of 21% (23% among films), against a bar of 11% and 64% for predicting no change", "least_change_taken_as_resolved": "26%"}, "refractive index": {"bar": "missed, with an error in a change of 4.1% among films, against a bar of 3.5% and 19% for predicting no change", "least_change_taken_as_resolved": "7%"}, "dielectric constant κ": {"bar": "missed, with an error in a change of 37% (45% among films), against a bar of 15% and 90% for predicting no change", "least_change_taken_as_resolved": "57%"}, "Tauc gap": {"bar": "missed, with an error in a change of 23%, against a bar of 9% and 39% for predicting no change", "least_change_taken_as_resolved": "26%"}, "mean bond length": {"bar": "missed, with an error in a change of 2.7% among films, against a bar of 2% and 22% for predicting no change", "least_change_taken_as_resolved": "4%"}, "mean coordination number": {"bar": "missed, with an error in a change of 13% (15% among films), against a bar of 10% and 69% for predicting no change", "least_change_taken_as_resolved": "17%"}}}, "known_limit": "In the comparison with measurements, five of nine films with much La or Zr had a calculated κ of 1.6 to 1.8 times the measured one, though two of LaLuO₃ had a third too little. So a rise in κ that comes from adding either may not be real.", "atoms_in_the_cell": {"Hf": 17, "La": 20, "O": 64}, "density_g_per_cm3": 7.428, "youngs_modulus_gpa": 86.539, "mean_coordination": 6.432, "mean_bond_length_angstrom": 2.318, "formation_energy_ev_per_atom": -3.739, "static_dielectric_constant": 25.081, "refractive_index": 2.05, "tauc_gap_ev": 5.412, "bulk_modulus_gpa": 74.749, "shear_modulus_gpa": 33.105, "electronic_dielectric_constant": 4.079, "hse06_gap_between_levels_at_gamma_ev": 5.372, "failures": [], "structure_from_the_learned_potential": {"cubic_cell_side_angstrom": 11.556, "positions_angstrom": {"Hf": [[10.392, 7.402, 4.409], [4.869, 9.743, 1.015], [3.416, 10.52, 3.665], [9.126, 2.223, 1.219], [2.747, 6.558, 4.262], [8.278, 6.279, 6.476], [5.806, 8.36, 9.772], [7.327, 7.459, 0.943], [1.126, 7.491, 6.979], [9.439, 0.873, 8.25], [1.046, 1.595, 8.358], [9.932, 3.616, 9.489], [4.273, 2.978, 8.844], [0.282, 0.243, 11.158], [7.887, 9.809, 7.476], [1.424, 5.112, 9.859], [4.546, 5.611, 7.539]], "La": [[8.02, 9.76, 4.062], [9.951, 7.117, 9.379], [7.242, 3.328, 7.346], [6.555, 4.844, 3.662], [3.732, 6.383, 0.566], [0.511, 4.769, 2.086], [0.643, 1.203, 2.916], [1.916, 9.149, 9.771], [11.524, 10.464, 5.694], [5.731, 0.588, 5.88], [6.333, 0.462, 10.112], [3.298, 2.515, 0.581], [8.953, 2.117, 4.622], [8.962, 10.204, 0.185], [0.802, 8.793, 2.129], [4.44, 8.812, 6.447], [0.019, 4.223, 6.446], [6.686, 4.341, 11.165], [3.29, 3.128, 4.715], [5.98, 1.171, 2.406]], "O": [[2.349, 8.994, 7.476], [7.515, 5.679, 1.682], [5.825, 2.717, 4.663], [0.046, 9.84, 11.533], [1.53, 2.291, 6.536], [7.743, 0.829, 0.58], [1.377, 10.599, 3.671], [10.924, 5.219, 10.337], [3.119, 6.609, 6.359], [4.133, 8.729, 10.794], [9.801, 2.711, 7.31], [7.73, 2.848, 2.513], [10.418, 0.594, 1.113], [10.771, 1.527, 9.886], [2.134, 6.702, 2.302], [8.184, 2.256, 9.282], [6.603, 9.592, 11.279], [4.885, 0.151, 0.434], [8.699, 10.739, 9.206], [1.38, 5.007, 4.62], [8.885, 5.043, 8.372], [2.982, 9.645, 1.699], [8.144, 9.018, 1.937], [4.874, 4.375, 1.086], [5.89, 4.435, 8.807], [0.984, 5.775, 7.915], [7.964, 7.823, 7.94], [10.472, 2.906, 2.664], [3.691, 1.012, 3.367], [5.422, 7.806, 1.586], [6.023, 9.983, 8.548], [8.864, 7.922, 11.157], [5.392, 10.419, 2.891], [1.404, 11.426, 9.535], [1.736, 6.946, 10.612], [6.322, 6.68, 10.809], [5.219, 2.53, 10.607], [6.577, 9.836, 5.925], [2.609, 2.199, 9.556], [10.903, 6.672, 2.712], [7.483, 0.455, 4.027], [8.341, 7.246, 4.713], [11.55, 8.408, 8.354], [10.45, 9.245, 3.708], [0.35, 3.482, 8.769], [1.959, 4.41, 0.148], [4.749, 7.424, 8.389], [5.486, 1.565, 8.036], [3.498, 8.479, 4.296], [1.99, 3.081, 2.66], [10.4, 6.488, 6.312], [4.138, 3.718, 6.893], [11.211, 0.287, 7.533], [9.104, 3.585, 11.384], [3.394, 4.921, 9.213], [8.403, 4.455, 5.448], [6.275, 5.811, 6.425], [7.966, 0.551, 6.913], [10.657, 0.709, 4.609], [1.62, 0.911, 0.783], [3.838, 10.902, 5.612], [0.822, 7.842, 5.011], [9.381, 9.657, 6.183], [4.226, 5.274, 4.013]]}}, "structure_relaxed_by_dft": {"cubic_cell_side_angstrom": 11.519, "positions_angstrom": {"Hf": [[10.336, 7.417, 4.377], [4.845, 9.662, 0.956], [3.438, 10.482, 3.64], [9.077, 2.199, 1.204], [2.718, 6.548, 4.244], [8.278, 6.331, 6.506], [5.914, 8.275, 9.675], [7.31, 7.424, 0.948], [1.087, 7.466, 6.931], [9.393, 0.865, 8.246], [1.029, 1.624, 8.303], [9.887, 3.607, 9.471], [4.261, 2.985, 8.843], [0.322, 0.229, 11.078], [7.854, 9.796, 7.445], [1.419, 5.051, 9.816], [4.521, 5.592, 7.503]], "La": [[7.996, 9.761, 4.037], [10.029, 7.093, 9.387], [7.204, 3.359, 7.276], [6.545, 4.89, 3.702], [3.73, 6.349, 0.515], [0.471, 4.756, 2.036], [0.547, 1.156, 2.881], [1.97, 9.11, 9.694], [11.491, 10.428, 5.687], [5.694, 0.601, 5.85], [6.305, 0.43, 10.041], [3.269, 2.506, 0.618], [8.862, 2.162, 4.591], [8.968, 10.148, 0.161], [0.806, 8.747, 2.098], [4.414, 8.79, 6.426], [11.353, 4.27, 6.416], [6.666, 4.284, 11.184], [3.117, 3.15, 4.761], [5.967, 1.129, 2.313]], "O": [[2.309, 8.999, 7.396], [7.523, 5.666, 1.73], [6.247, 2.803, 4.987], [0.061, 9.793, 11.447], [1.467, 2.298, 6.453], [7.717, 0.802, 0.547], [1.402, 10.588, 3.663], [10.914, 5.147, 10.392], [3.069, 6.59, 6.349], [4.173, 8.636, 10.714], [9.735, 2.668, 7.276], [7.636, 2.864, 2.431], [10.397, 0.595, 1.056], [10.769, 1.539, 9.837], [2.127, 6.663, 2.28], [8.15, 2.243, 9.265], [6.6, 9.505, 11.226], [4.855, 0.111, 0.393], [8.663, 10.699, 9.214], [1.335, 4.99, 4.626], [8.944, 5.071, 8.342], [2.962, 9.594, 1.667], [8.118, 8.991, 1.924], [4.867, 4.328, 1.141], [5.849, 4.419, 8.791], [0.908, 5.789, 7.928], [7.851, 7.809, 8.04], [10.39, 2.896, 2.657], [3.828, 1.064, 3.464], [5.4, 7.748, 1.6], [5.992, 9.96, 8.499], [8.84, 7.861, 11.114], [5.379, 10.359, 2.834], [1.478, 11.421, 9.472], [1.682, 6.917, 10.548], [6.301, 6.603, 10.798], [5.179, 2.503, 10.601], [6.548, 9.774, 5.887], [2.525, 2.32, 9.547], [10.857, 6.662, 2.687], [7.439, 0.461, 3.971], [8.29, 7.224, 4.692], [0.005, 8.439, 8.319], [10.425, 9.241, 3.65], [0.305, 3.501, 8.684], [1.972, 4.4, 0.162], [4.745, 7.396, 8.348], [5.421, 1.547, 8.011], [3.517, 8.448, 4.253], [1.912, 3.036, 2.67], [10.4, 6.608, 6.336], [4.082, 3.697, 6.876], [11.169, 0.281, 7.525], [9.064, 3.572, 11.36], [3.394, 4.953, 9.183], [8.602, 4.535, 5.503], [6.303, 5.761, 6.415], [7.934, 0.453, 6.913], [10.541, 0.66, 4.588], [1.633, 0.862, 0.792], [3.801, 10.863, 5.591], [0.833, 7.822, 4.939], [9.363, 9.502, 6.171], [4.194, 5.234, 4.062]]}}, "run_times": ["melt and quench on the learned potential PET-MAD-S 1.6 (with VASP's single points, to correct its pressure), 6 runs (96 to 104 atoms): 5,594 to 16,414 s each on 4 vCPUs (AMD EPYC, Intel Xeon).", "r²SCAN+rVV10 relaxation in VASP, 6 runs (96 to 104 atoms): 722 to 2,689 s each on 16 vCPUs (AMD EPYC).", "r²SCAN response to a field in VASP, 4 runs (101 to 104 atoms): 2,859 to 4,791 s each on 16 vCPUs (AMD EPYC, Intel Xeon).", "r²SCAN response to a field in VASP (again, by damped steps, as the Born charges had missed their sum rule) (101 atoms): 3,139 s on 16 vCPUs (AMD EPYC).", "r²SCAN+rVV10 force constants in VASP, 4 runs (101 to 104 atoms): 1,064 to 2,738 s each on 16 vCPUs (AMD EPYC, Intel Xeon).", "r²SCAN+rVV10 elastic constants in VASP, 6 runs (96 to 104 atoms): 2,030 to 4,405 s each on 16 vCPUs (AMD EPYC, Intel Xeon).", "HSE06 levels in VASP, 4 runs (101 to 104 atoms): 314 to 857 s each on 16 vCPUs (AMD EPYC).", "r²SCAN optical spectrum in VASP, 4 runs (101 to 104 atoms): 1,034 to 2,179 s each on 16 vCPUs (AMD EPYC)."]}